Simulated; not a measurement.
{"formula": "PtP2S6", "space_group": "C2", "property": "surface energy and band edges", "of": {"face": "(0 0 1)", "termination": "3 S, with P at 0.49 Å beneath it as cut"}, "method": {"name": "r²SCAN+rVV10 on a slab, with HSE06 for the band edges that are marked so", "program": "dft", "known_error": "In our tests on ten faces, ionisation energies were on average 0.4 eV off in HSE06 and 0.8 in r²SCAN, and up to 1.1 and 1.7 too low (MgO), and seven faces' affinities 0.3 and 0.4 eV off on average, and up to 0.9 and 1.2; the surface energy is untested."}, "notes": ["Layers, chains or molecules can stay where the learned potential left them, with forces under the limit, so the outer atoms' moves are unsure.", "The cut breaks no bond between nearest neighbours.", "The slab is bare and stoichiometric. A learned potential (PET-OMat) chose its cut and starting positions, from which r²SCAN+rVV10 relaxed it, with its middle held. A reconstruction may have been missed.", "The values leave out spin–orbit coupling.", "The remaining notes are on the crystal's structure and ground state.", "The gap in r²SCAN+rVV10 is typically 20 to 30% too narrow, by our tests."], "structure": {"cell": {"a": 5.784, "b": 10.016, "c": 6.705, "beta": 106.22}, "sites": [["Pt", "2a", 0, 0, 0], ["P", "4c", 0.0548, 0.6667, 0.1679], ["S", "4c", 0.2378, 0.8411, 0.2447], ["S", "4c", 0.2372, 0.1596, 0.2427], ["S", "4c", 0.2398, -0.0002, 0.7568]], "relaxed_in": "r²SCAN+rVV10", "starting_structure": "a calculated one from the Alexandria database", "slab": {"atoms": 27, "thickness_A": 19.3, "surface_cell": {"a": 5.78, "b": 5.78, "gamma": 120.0}}}, "values": {"surface_energy_J_per_m2": 0.15, "cleavage_energy_meV_per_A2": 18.5, "ionisation_energy_eV": 6.37, "electron_affinity_eV": 5.11, "ionisation_energy_hse06_eV": 6.74, "electron_affinity_hse06_eV": 4.83, "gap_at_face_eV": 1.26, "tensile_surface_stress_averaged_over_directions_N_per_m": 0.0, "outer_atoms_move_out_from_slab_middle_A": {"S": 0.01}}, "ground_state": {"method": "r²SCAN+rVV10", "program": "dft", "energy_above_hull_meV_per_atom": 8, "magnetic_order": "none"}, "run_times": {"this_property": ["The learned potential PET-OMat, first guess at the structure, which DFT may not use (9 atoms): 9 s on 4 vCPUs (AMD EPYC).", "The learned potential PET-OMat, screening and relaxations of candidate slabs (at most 128 atoms, 15 faces): 3.9 min on 16 vCPUs (AMD EPYC).", "r²SCAN+rVV10 relaxation in a fixed cell, 2 runs (9 k-points, cell with vacuum): 8 s (18 atoms, 5 steps) and 10 s (27 atoms, 2 steps) on 16 vCPUs (AMD EPYC).", "r²SCAN+rVV10 single point, 3 runs: from 9 s (9 atoms, 4×4×4 k-mesh) to 22 s (18 atoms, 16 k-points, cell with vacuum) on 4 vCPUs (Intel Xeon), summing to 45 s.", "r²SCAN+rVV10 single point (27 atoms, 16 k-points, cell with vacuum): 9 s on 16 vCPUs (AMD EPYC).", "r²SCAN+rVV10 single point with band energies (27 atoms, 16 k-points, bands at 24 k-points, cell with vacuum): 18 s on 16 vCPUs (AMD EPYC).", "r²SCAN+rVV10 single point with band energies, 2 runs (9 atoms, bands at 1 k-point): 8 s (36 k-points) and 12 s (100 k-points) on 4 vCPUs (AMD EPYC).", "HSE06 single point with band energies (9 atoms, 100 k-points, bands at 8 k-points): 29 s on 16 vCPUs (AMD EPYC).", "HSE06 single point (18 atoms, 9 k-points, cell with vacuum): 24 s on 16 vCPUs (AMD EPYC).", "Together these used 94 vCPU-minutes."]}}